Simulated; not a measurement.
{"formula": "Co3Zn4", "space_group": "I4/mmm", "property": "electric field gradients and quadrupole couplings", "method": {"name": "r²SCAN", "program": "dft", "known_error": "In our tests on 74 crystals, none a known magnet or with a U, 83 quadrupole couplings lay typically 10% from the measured ones, but small ones can be far off, and in four salts with nearly degenerate d orbitals Fe's Mössbauer splittings were mostly 1.6 to 3 times too large."}, "notes": ["The gradients are those of the magnetic state, whose order, uneven filling of the orbitals or slight distortion can give a site a gradient or an asymmetry that the structure's symmetry forbids. An NQR line leaves out the hyperfine field of that order, which would split it.", "The remaining notes are on the crystal's structure and ground state.", "r²SCAN puts the magnetic metals Cr, Fe and Co too low in energy beside many of their compounds, so one that has been made can seem unstable, most of all where that element is among its competing phases.", "r²SCAN can give a metal moments that are too large, or that the real one lacks, and can choose the wrong order."], "caution": "Some of these results are doubtful; see the notes after them.", "structure": {"cell": {"a": 2.682, "c": 24.156}, "sites": [["Co", "2a", 0, 0, 0], ["Co", "4e", 0, 0, 0.2792], ["Zn", "4e", 0, 0, 0.1502], ["Zn", "4e", 0, 0, 0.429]], "relaxed_in": "r²SCAN", "starting_structure": "a calculated one from the Alexandria database"}, "values": {"sites": null}, "ground_state": {"method": "r²SCAN", "program": "dft", "energy_above_hull_meV_per_atom": 70, "magnetic_order": "ferromagnetic"}, "notes_on_the_results": {"notes": ["The gradients are for atoms at rest. Vzz is the tensor's principal value of largest size, in 10²¹ V/m², and η its asymmetry. C_Q is the size of eQVzz/h, for ⁵⁹Co, which has spin 7/2 and Q = +420 mb (Stone, IAEA, INDC(NDS)-0833, 2021). A site's number counts its element's sites in the structure's order. None is given as a value, since a gradient at Co didn't settle.", "The gradient at Co1 didn't settle, since its Vzz of about +0.69 changes by 0.62 on a coarser mesh of k-points.", "At Co2, Vzz = +3.33 along c and η = 0, so ⁵⁹Co has C_Q = 33.8 MHz and its highest NQR line at 7.25 MHz.", "By Löwdin's projections, Co2's d orbitals hold 7.87 electrons, and dxy + dx²−y² − (dxz + dyz)/2 − dz² is +0.04, with z along the axis of Vzz. These counts move charge from anions to cations, so they compare only between sites with like neighbours, and to about 0.03 electron. A positive imbalance makes Vzz more positive, but uneven p orbitals, which aren't counted, often outweigh it.", "Vzz at other sites: Zn1 +0.58, Zn2 −0.18.", "At another element's site that isn't called unsure, a coarser mesh of k-points may change the gradient by up to a quarter, or by 0.04 × 10²¹ V/m² where it is small."]}, "run_times": {"this_property": ["r²SCAN single point with electric field gradients, 2 runs (7 atoms, spin-polarised): 48 s (2,187 k-points) and 67 s (4,608 k-points) on 16 vCPUs (AMD EPYC).", "r²SCAN single point (7 atoms, 968 k-points, spin-polarised): 95 s on 4 vCPUs (AMD EPYC).", "Together these used 37 vCPU-minutes."]}}